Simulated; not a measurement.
{"formula": "Ca2Ge", "space_group": "Pnma", "property": "point defect", "of": {"defect": "V on Ca's site", "site": ["Ca", "4c", 0.1531, 0.25, 0.5757]}, "method": {"name": "HSE06 supercell at one k-point, with the atoms held where r²SCAN left them after a search in PBEsol, and corrected for its size", "program": "VASP 6.6.1, with our DFT code for the band gap and the permittivities, our DFT code for the step to the valence-band top, and pydefect 0.10.1 for the correction", "known_error": "Twelve levels of V to Ni in five semiconductors, none an oxide or halide, lay 0.2 eV too near the valence band on average and up to 0.75. Any check of this hybrid's levels against measurement, here or in the notes, used r²SCAN's step from the supercell's highest filled level to the valence-band top. None was repeated with the hybrid's own step, which is used here. That step is calculated in our DFT code, and is taken to be the same in VASP."}, "notes": ["Where V has a partly filled d or f shell, its levels are less sure, since its structures and spins come from semilocal functionals, and a hybrid too can misplace such a shell.", "Only the nearest neighbours are listed, so longer bonds may be left out."], "caution": "Some of these results are doubtful; see the notes after them.", "structure": {"cell": {"a": 7.654, "b": 4.832, "c": 9.015}, "sites": [["Ca", "4c", 0.0188, 0.25, 0.1768], ["Ca", "4c", 0.1531, 0.25, 0.5757], ["Ge", "4c", 0.2536, 0.25, 0.8966]], "relaxed_in": "r²SCAN", "starting_structure": "a calculated one from the Materials Project"}, "values": {"host_band_gap_eV": 0.74, "stable_charges": [1, 0, -1], "transition_levels": [{"charges": "+1/0", "above_valence_band_eV": 0.03, "below_conduction_band_eV": 0.71}, {"charges": "0/-1", "above_valence_band_eV": 0.67, "below_conduction_band_eV": 0.07}]}, "ground_state": {"method": "r²SCAN", "program": "our DFT code", "energy_above_hull_meV_per_atom": 0, "magnetic_order": "none"}, "notes_on_the_results": {"notes": ["Charges from +3 to −3 were calculated, in a supercell of 48 atoms whose images lie 11.8 Å apart. There, at one mean-value k-point, away from Γ, VASP relaxed 42 defect structures with PBEsol, and then, with r²SCAN, the best at each charge that the defect held. A relaxation stops, often at its first step in the second functional, once it is predicted to gain under 4 meV more in the first or 8 meV in the second, and that gain is counted. One that runs out of steps may have up to 50 meV left. The size correction (after Kumagai and Oba) uses a static permittivity of 23 to 27 by axis. Of two sites it is on the one that is lowest at a charge of +3, by 1.53 eV in PBEsol. Its other charges were started only there, and on another site its levels may differ.", "VASP then ran HSE06 on six of the defect's structures and on the perfect cell, with the atoms held. Those are the states that were stable in r²SCAN or might become so, with any other spin that lay lowest in PBEsol but that neither of the two could hold, and the hybrid hasn't tested any other charge. The valence-band top is the perfect cell's highest level, moved by HSE06's own step from its k-point to the true top, and the gap of 0.7 eV is HSE06's by our DFT code. The step from the perfect cell's highest filled level to the valence-band top is 0.17 eV, by two HSE06 runs in our DFT code on r²SCAN's structures: the perfect supercell at its one k-point, and the crystal's own cell on a k-mesh. Having only one k-point shifts that level, usually downwards through the exact exchange, and counting the step from it cancels that error.", "As the Fermi level rises through the gap, the defect's charge goes from +1 to 0, then −1. (+1/0) lies 0.03 eV above the valence-band top and 0.71 eV below the conduction-band bottom. (0/−1) lies 0.67 eV above the valence-band top and 0.07 eV below the conduction-band bottom.", "Counting from the valence-band top, the study from r²SCAN's energies, in the same gap, has (+1/0) at 0.16 eV; (0/−1) at 0.59 eV.", "At a charge of +1, with two unpaired electrons and 87% of the atoms' spin on one V, it has 4 Ge at 2.66 to 2.79 Å and 7 Ca at 3.43 to 3.61 Å, where Ca had 4 Ge at 2.99 to 3.07 Å and 7 Ca at 3.54 to 3.63 Å. At a charge of 0, with three unpaired electrons and 93% of the atoms' spin on one V, it has 4 Ge at 2.69 to 2.92 Å and 7 Ca at 3.37 to 3.58 Å, where Ca had 4 Ge at 2.99 to 3.07 Å and 7 Ca at 3.54 to 3.63 Å. At a charge of −1, with four unpaired electrons and 90% of the atoms' spin on one V, it has 4 Ge at 2.73 to 3.04 Å and 7 Ca at 3.40 to 3.44 Å, where Ca had 4 Ge at 2.99 to 3.07 Å and 7 Ca at 3.54 to 3.63 Å.", "The level (+1/0) lies so near the valence-band top that the charge +1 may not be stable. The level (0/−1) lies so near the conduction-band bottom that the charge −1 may not be stable.", "Another form of this crystal is 1 meV per atom lower, so this one may be unstable to a distortion that this supercell can't hold.", "The remaining notes are on the crystal's structure and ground state.", "At its size, the gap in r²SCAN is typically 20 to 40% too narrow, by our tests, and can be under half the real one."]}, "run_times": {"this_property": ["Our DFT code, r²SCAN single point (12 atoms, 45 k-points): 9 s on 4 vCPUs (AMD EPYC).", "Our DFT code, HSE06 single point with band energies (12 atoms, 54 k-points, bands at 3 k-points): 2.9 min on 16 vCPUs (AMD EPYC).", "Our DFT code, r²SCAN single point with band energies (12 atoms, 72 k-points, bands at 4 k-points): 10 s on 4 vCPUs (AMD EPYC).", "Our DFT code, r²SCAN DFPT Γ-point phonons, permittivity and Born charges with their ground state (12 atoms, 120 k-points, further k-points of its own for the field's response): 1.8 min on 16 vCPUs (AMD EPYC).", "pydefect, finite-size charge corrections, 49 runs: 1 to 3 s each on 4 vCPUs, summing to 1.7 min.", "Our DFT code, HSE06 single point of the perfect supercell for the step to the valence-band top (48 atoms, 1 k-point): 20 s on 16 vCPUs (Intel Xeon).", "Our DFT code, HSE06 single point with band edges for the step to the valence-band top (12 atoms, 60 k-points): 24 s on 16 vCPUs (Intel Xeon).", "Its runs, timed or not, include those on the perfect crystal, and the semilocal search for the defect's structures."]}}